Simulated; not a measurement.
{"title": "AsH₃(g) → AsH₂* + H*, at neighbouring atoms of two dimers in one row (bare Si and bare Si) on Si(001)-2×1", "sort": "dissociative adsorption", "process": "epitaxy on Si from the vapour, or its doping, pretreatment or contamination", "equation": "AsH₃(g) → AsH₂* + H*", "surface": "Si(001)-2×1: rows of dimers, eight to a cell. It is clean. The site is neighbouring atoms of two dimers in one row (Si and Si), which are bare. In the equation, * marks a group on the surface.", "molecules": ["arsine"], "series": [{"series": "dissociative adsorption, as the reaction changes (crystal: Si; face: (001)-2×1; cover of the other sites: none; at neighbouring atoms of two dimers in one row (bare Si and bare Si))", "what_changes": "the reaction", "here": "AsH₃(g) → AsH₂* + H*"}, {"series": "dissociative adsorption, as the site changes (reaction: AsH₃(g) → AsH₂* + H*; crystal: Si; face: (001)-2×1; cover of the other sites: none)", "what_changes": "the site", "here": "at neighbouring atoms of two dimers in one row (bare Si and bare Si)"}, {"series": "dissociative adsorption, as the crystal changes (reaction: AsH₃(g) → AsH₂* + H*; face: (001)-2×1; cover of the other sites: none; site: neighbouring atoms of two dimers in one row)", "what_changes": "the crystal", "here": "Si, at neighbouring atoms of two dimers in one row (bare Si and bare Si)"}, {"series": "dissociative adsorption, as the cover of the other sites changes (reaction: AsH₃(g) → AsH₂* + H*; crystal: Si; face: (001)-2×1; at neighbouring atoms of two dimers in one row (bare Si and bare Si))", "what_changes": "the cover of the other sites", "here": "none"}, {"series": "dissociative adsorption, as the site's atoms change (reaction: AsH₃(g) → AsH₂* + H*; crystal: Si; face: (001)-2×1; cover of the other sites: none; site: neighbouring atoms of two dimers in one row)", "what_changes": "the site's atoms", "here": "at neighbouring atoms of two dimers in one row (bare Si and bare Si)"}], "method": {"slab": "The slab has 7 atomic layers, and was built at the bulk's r²SCAN+rVV10 lattice constants. Its lowest two layers are held, as is the underside's ending of H. The top's reconstruction and cover were chosen, and weren't tested against others. For this record DFT relaxed all but the 64 held atoms of the slab's 144 (Si₁₁₂H₃₂), in a periodic cell of 15.37 by 15.37 Å at 90° (2.36 nm²) that is 25 Å high.", "dft": "Plane-wave PAW DFT in our DFT code, with a cutoff of 510 eV (around which the plane waves fade out), the single k-point (0.25, 0.25), Gaussian smearing of 0.02 eV and a dipole correction. Each gas is one molecule in a box, at the same cutoff. Structures were converged on r²SCAN+rVV10's own forces, to 0.03 eV/Å unless a doubt says otherwise, by our optimiser, in which a learned potential only chooses the next point. Each energy is then a single point with a search for lower electronic states, magnetic ones included. The values in HSE06-D3(BJ), rev-vdW-DF2 and RPBE are such single points on r²SCAN+rVV10's structures, and not those methods' own minima or saddles. RPBE has no dispersion term, so can put a state that dispersion binds, as it does a large adsorbed molecule, far too high.", "search": "Paths were searched with the potential PET-MAD (PET-MAD-S 1.6, learned from r²SCAN without spin), with D3(BJ) added. From 2 choices of reacting atoms it relaxed 103 poses with the bonds half made, tried to climb from 9 of them to saddles, and drove the bonds from 10 other starts, and found 5 paths, repeats included. One of the lowest paths was then tried in DFT. Each saddle has a negative curvature in DFT, and was followed down on both sides. A lower path, or another reaction altogether, may exist. Any barrier between the gas and the path's start wasn't searched for in DFT.", "zero_point_terms": "They are harmonic, from the vibrations of 11 atoms at and around the reacting bonds, with all the others held. Each is for r²SCAN+rVV10's own states, and needn't suit a method whose value is between others.", "warnings": "The optimiser's points go through the program's interface for dynamics, which can warn of a trajectory's energy whenever the search jumps to an unrelated structure. A real change of electronic state at a given structure shows against its single point, and is then listed as a doubt."}, "known_errors": ["This sort of step missed our check against measurements. Against 3 measured activation energies of hydrides' and HCl's sticking on Si(001) and Ge(001), with zero-point terms added and the lowest of our mechanisms for each, r²SCAN+rVV10 was off by 0.33 eV on average (98% of their mean size), and too low in each. On the same structures the error was 0.26 eV (77%) in HSE06-D3(BJ), 0.21 eV (62%) in rev-vdW-DF2, 0.19 eV (57%) in RPBE. An apparent activation energy of sticking is only a rough measure of the saddle's energy from the gas.", "In 94 random steps of this kind, a second search with two to four times the tries found a path more than 0.1 eV lower, or one with no barrier, in 6, where barriers averaged 1.0 eV. Six slower ones hadn't ended, and neither search can find a mechanism that wasn't among its routes.", "On our structures, mostly of non-metals, VASP's single points repeated 133 of r²SCAN+rVV10's barriers to 0.008 eV on average (1% of their mean size), and 159 reaction energies to 0.012 eV (1%). A finer k-mesh moved such values by under 0.01 eV on average (under 1%), and by 0.17 eV at most.", "Energies are electronic ones, extrapolated to no smearing, with no zero-point, thermal or entropy terms and no spin–orbit coupling. They hold for this slab and coverage, and the slab's size wasn't varied for this case."], "doubts": ["Some of these results are doubtful; see the notes after them."], "reacting_bonds": {"site_and_mechanism": "AsH₂ goes to a surface Si atom and H to the other", "bonds_to_form": ["As145–Si15", "H146–Si11"], "bonds_to_break": ["As145–H146"]}, "outcome": "One saddle was found on the path.", "values": [{"quantity": "barrier", "definition": "The energy of the saddle less that of the path's start.", "eV": {"r²SCAN+rVV10": 0.26, "HSE06-D3(BJ)": 0.31, "rev-vdW-DF2": 0.25, "RPBE": 0.27}, "agreement": "The slab's 3 methods with dispersion span 0.06 eV, or 23% of r²SCAN+rVV10's value.", "zero_point_term_to_add_eV": {"r²SCAN+rVV10": -0.1}}, {"quantity": "saddle's energy from the gas", "definition": "The energy of the saddle less that of the reactants apart. It's negative where the saddle lies below the gas's level.", "eV": {"r²SCAN+rVV10": -0.75, "HSE06-D3(BJ)": -0.89, "rev-vdW-DF2": -0.6, "RPBE": -0.16}, "agreement": "The slab's 3 methods with dispersion agree on the sign, and span 0.29 eV, or 39% of r²SCAN+rVV10's value. RPBE, without dispersion, has the same sign as r²SCAN+rVV10.", "zero_point_term_to_add_eV": {"r²SCAN+rVV10": -0.02}}, {"quantity": "reverse barrier", "definition": "The energy of the saddle less that of the path's end.", "eV": {"r²SCAN+rVV10": 1.64, "HSE06-D3(BJ)": 1.53, "rev-vdW-DF2": 1.37, "RPBE": 1.41}, "agreement": "The slab's 3 methods with dispersion span 0.27 eV, or 16% of r²SCAN+rVV10's value.", "zero_point_term_to_add_eV": {"r²SCAN+rVV10": -0.09}}, {"quantity": "adsorption energy", "definition": "The energy of the path's start less that of the reactants apart. It's negative where the gas binds. In that state Si15–As145 formed already, though none of the step's bonds has parted. Only places near the reacting sites were searched.", "eV": {"r²SCAN+rVV10": -1.01, "HSE06-D3(BJ)": -1.2, "rev-vdW-DF2": -0.85, "RPBE": -0.43}, "agreement": "The slab's 3 methods with dispersion agree on the sign, and span 0.35 eV, or 35% of r²SCAN+rVV10's value. RPBE, without dispersion, has the same sign as r²SCAN+rVV10.", "zero_point_term_to_add_eV": {"r²SCAN+rVV10": 0.08}}, {"quantity": "reaction energy", "definition": "The energy of the path's end less that of the reactants apart. It's negative where the step releases energy. The product is the minimum in which this path ends, relaxed again from a start with unpaired spins, and may not be the lowest.", "eV": {"r²SCAN+rVV10": -2.4, "HSE06-D3(BJ)": -2.42, "rev-vdW-DF2": -1.97, "RPBE": -1.58}, "agreement": "The slab's 3 methods with dispersion agree on the sign, and span 0.45 eV, or 19% of r²SCAN+rVV10's value. RPBE, without dispersion, has the same sign as r²SCAN+rVV10.", "zero_point_term_to_add_eV": {"r²SCAN+rVV10": 0.07}}], "rate_constants": {"about": "log₁₀ of rates in s⁻¹ over one saddle at one site, by harmonic transition-state theory. Each takes its method's energies, and r²SCAN+rVV10's quantum vibrations of the atoms that the zero-point terms cover, with those under 50 cm⁻¹ raised to that. The spread is that of the methods with dispersion. It isn't the whole error, since tunnelling, other paths, anharmonic motion and the other atoms' entropy are left out. None is given where a barrier is too low for the theory, or from a molecule that the method binds by under 3kT. They haven't been checked against measurements, and aren't rates of growth or etching.", "tables": [{"of": "From the path's start over the saddle. The molecule can desorb instead, so this doesn't rank gases by how readily they react.", "rates": [{"celsius": 400, "log10_per_second": {"r²SCAN+rVV10": 11.0, "HSE06-D3(BJ)": 10.6, "rev-vdW-DF2": 11.1, "RPBE": 11.0}, "spread_in_decades": 0.5}, {"celsius": 600, "log10_per_second": {"r²SCAN+rVV10": 11.4, "HSE06-D3(BJ)": 11.0, "rev-vdW-DF2": 11.4, "RPBE": 11.3}, "spread_in_decades": 0.4}, {"celsius": 800, "log10_per_second": {"r²SCAN+rVV10": 11.6, "HSE06-D3(BJ)": 11.3, "rev-vdW-DF2": 11.6, "RPBE": 11.5}, "spread_in_decades": 0.3}, {"celsius": 1000, "log10_per_second": {"r²SCAN+rVV10": 11.7, "HSE06-D3(BJ)": 11.5, "rev-vdW-DF2": 11.8, "RPBE": 11.7}, "spread_in_decades": 0.3}]}, {"of": "Backwards from the path's end over the saddle.", "rates": [{"celsius": 400, "log10_per_second": {"r²SCAN+rVV10": 0.9, "HSE06-D3(BJ)": 1.8, "rev-vdW-DF2": 3.0, "RPBE": 2.7}, "spread_in_decades": 2.1}, {"celsius": 600, "log10_per_second": {"r²SCAN+rVV10": 3.7, "HSE06-D3(BJ)": 4.3, "rev-vdW-DF2": 5.3, "RPBE": 5.0}, "spread_in_decades": 1.6}, {"celsius": 800, "log10_per_second": {"r²SCAN+rVV10": 5.4, "HSE06-D3(BJ)": 5.9, "rev-vdW-DF2": 6.7, "RPBE": 6.5}, "spread_in_decades": 1.3}, {"celsius": 1000, "log10_per_second": {"r²SCAN+rVV10": 6.6, "HSE06-D3(BJ)": 7.0, "rev-vdW-DF2": 7.7, "RPBE": 7.5}, "spread_in_decades": 1.1}]}]}, "notes": ["HSE06-D3(BJ)'s values are less sure, since the program warned of the surface before the step, the path's start, the saddle and the path's end (dispersion reference change)."], "states": {"about": "All of these are r²SCAN+rVV10's, unless a key names another method. An atom's number is its place in the cell, and a bonded neighbour is any atom within about 1.3 times the sum of the covalent radii, which at a saddle can be a mere contact. Energies count from the surface before the step, with any arriving gas far away. An imaginary wavenumber is from DFT's curvature along a direction that the optimiser's model gave, so its size is a lower limit. Stiff vibrations are the harmonic ones above 1300 cm⁻¹, of the atoms around the reacting bonds alone. Bader's charges are left out where their basins were doubtful, and on a slab with covalent bonds between like atoms, where their signs can mislead. Löwdin's are on another scale, and are too positive by the electrons that their orbitals miss, as their mean shows. Atoms' moments are Hirshfeld's. A slab's gap and edges are those of the whole thin slab at its k-points, surface states and underside included, so they aren't the material's own. Those points omit Γ, so they can overstate even the slab's gap, and serve only to compare states. Where a molecule has no bound empty level, its LUMO is a state of its box. The dipole is the whole cell's, and is positive where its positive end is on top.", "in_order": [{"state": "the surface before the step", "is": "a minimum", "bonded_neighbours_Å": {"Si11": "Si12 2.34, Si23 2.39, Si27 2.39", "Si15": "Si27 2.33, Si31 2.33, Si16 2.34"}, "loewdin_charges_e": {"Si11": -0.12, "Si15": 0.24, "mean of all atoms": 0.04}, "gap_eV": {"r²SCAN+rVV10": 0.58, "HSE06-D3(BJ)": 0.96}, "band_edges_from_the_vacuum_eV": {"r²SCAN+rVV10": {"highest_filled": -5.34, "lowest_empty": -4.76}, "HSE06-D3(BJ)": {"highest_filled": -5.51, "lowest_empty": -4.55}}, "dipole_e_Å": -0.33}, {"state": "the arriving gas", "is": "a molecule of AsH₃", "lengths_Å": {"As145–H146": 1.52}, "stiff_vibrations_per_cm": [2189, 2204, 2204], "bonded_neighbours_Å": {"As145": "H148 1.52, H147 1.52, H146 1.52", "H146": "As145 1.52"}, "loewdin_charges_e": {"As145": 0.09, "H146": 0.03, "mean of all atoms": 0.04}, "homo_lumo_gap_eV": {"r²SCAN+rVV10": 6.79, "HSE06-D3(BJ)": 6.85}}, {"state": "the path's start", "is": "a minimum", "energy_eV": -1.01, "lengths_Å": {"As145–Si15": 2.42, "H146–Si11": 3.73, "As145–H146": 1.5}, "stiff_vibrations_per_cm": [2143, 2262, 2280], "bonded_neighbours_Å": {"Si11": "Si12 2.33, Si23 2.38, Si27 2.39", "Si15": "Si31 2.36, Si27 2.36, Si16 2.42, As145 2.42", "As145": "H146 1.50, H148 1.50, H147 1.51, Si15 2.42", "H146": "As145 1.50"}, "loewdin_charges_e": {"Si11": -0.19, "Si15": 0.12, "As145": 0.44, "H146": 0.07, "mean of all atoms": 0.04}, "gap_eV": {"r²SCAN+rVV10": 0.61, "HSE06-D3(BJ)": 0.99}, "dipole_e_Å": 0.19}, {"state": "the saddle", "is": "a saddle", "energy_eV": -0.75, "lengths_Å": {"As145–Si15": 2.38, "H146–Si11": 1.98, "As145–H146": 1.71}, "angles_deg": {"H146–As145–Si15": 97, "As145–H146–Si11": 141}, "imaginary_wavenumber_per_cm": 707, "stiff_vibrations_per_cm": [2194, 2237], "bonded_neighbours_Å": {"Si11": "Si12 2.35, Si23 2.38, Si27 2.39", "Si15": "Si31 2.36, Si27 2.37, Si16 2.43, As145 2.38", "As145": "H148 1.50, H147 1.50, H146 1.71, Si15 2.38", "H146": "As145 1.71"}, "loewdin_charges_e": {"Si11": -0.14, "Si15": 0.11, "As145": 0.31, "H146": 0.04, "mean of all atoms": 0.04}, "gap_eV": {"r²SCAN+rVV10": 0.59, "HSE06-D3(BJ)": 0.96}, "dipole_e_Å": 0.07}, {"state": "the path's end", "is": "a minimum", "energy_eV": -2.4, "lengths_Å": {"As145–Si15": 2.38, "H146–Si11": 1.49, "As145–H146": 3.84}, "stiff_vibrations_per_cm": [2119, 2151, 2168], "bonded_neighbours_Å": {"Si11": "H146 1.49, Si23 2.36, Si27 2.36, Si12 2.39", "Si15": "Si27 2.36, Si31 2.36, Si16 2.40, As145 2.38", "As145": "H148 1.52, H147 1.53, Si15 2.38", "H146": "Si11 1.49"}, "loewdin_charges_e": {"Si11": 0.17, "Si15": 0.13, "As145": 0.03, "H146": -0.04, "mean of all atoms": 0.04}, "moments_muB": {"cell": 0.0, "Si12": 0.56, "Si16": -0.55}, "gap_eV": {"r²SCAN+rVV10": 0.58, "HSE06-D3(BJ)": 0.94}, "dipole_e_Å": -0.21}]}, "structures": {"about": "Positions in Å of the reacting groups and the atoms that hold them, with the vacuum along +z. The slab is periodic in its plane, so two bonded atoms may be printed a cell apart. The minima and saddles are r²SCAN+rVV10's.", "the path's start": "Si11 8.31 7.71 15.23; Si12 10.53 7.70 14.52; Si15 8.55 11.53 14.75; Si16 10.91 11.53 15.33; Si23 7.79 5.88 13.81; Si27 7.82 9.52 13.76; Si31 7.81 13.54 13.76; As145 7.35 11.53 16.85; H146 7.56 10.35 17.76; H147 5.85 11.55 16.72; H148 7.59 12.67 17.79", "the saddle": "Si11 8.32 7.76 15.16; Si12 10.58 7.72 14.52; Si15 8.53 11.51 14.84; Si16 10.91 11.51 15.31; Si23 7.77 5.87 13.82; Si27 7.84 9.56 13.67; Si31 7.80 13.52 13.83; As145 7.58 10.71 16.86; H146 7.86 9.05 16.60; H147 6.09 10.91 16.93; H148 8.04 11.30 18.17", "the path's end": "Si11 8.42 7.69 14.99; Si12 10.81 7.66 14.92; Si15 8.35 11.55 14.99; Si16 10.75 11.52 14.94; Si23 7.78 5.80 13.75; Si27 7.79 9.61 13.77; Si31 7.80 13.51 13.80; As145 7.53 11.40 17.22; H146 7.88 7.66 16.38; H147 6.09 11.56 16.73; H148 7.68 12.90 17.43"}, "notes_on_the_results": {"doubts": ["A further relaxation, which began with an unpaired electron on each lone dangling bond, lowered the path's end by 0.18 eV in r²SCAN+rVV10, and the values use that form. The way to it wasn't calculated, and any other state with two such bonds may be too high by about as much."]}, "run_times": ["relaxations with the learned potential PET-MAD and D3(BJ) (144 atoms): 34 s on 8 vCPUs (AMD EPYC).", "r²SCAN+rVV10 relaxation in our DFT code, with the learned potential PET-MAD choosing the steps, 5 runs (144 to 150 atoms): 44 to 262 s each on 16 vCPUs (AMD EPYC, Intel Xeon).", "r²SCAN+rVV10 single point in our DFT code, with a search for lower electronic states, 7 runs (144 to 148 atoms): 110 to 412 s each on 16 vCPUs (AMD EPYC).", "search for the step's paths with the learned potential PET-MAD and D3(BJ) (148 atoms): 3,469 s on 16 vCPUs (AMD EPYC).", "r²SCAN+rVV10 relaxation of a molecule in our DFT code, with the learned potential PET-MAD choosing the steps (4 atoms): 14 s on 8 vCPUs (AMD EPYC).", "r²SCAN+rVV10 single point of a molecule in our DFT code, with a search for lower electronic states (4 atoms): 15 s on 8 vCPUs (AMD EPYC).", "r²SCAN+rVV10 search for saddles and their ends in our DFT code, with the learned potential PET-MAD choosing the steps (148 atoms): 402 s on 16 vCPUs (AMD EPYC).", "rev-vdW-DF2 single point of a molecule in our DFT code, with a search for lower electronic states (4 atoms): 11 s on 8 vCPUs (AMD EPYC).", "RPBE single point of a molecule in our DFT code, with a search for lower electronic states (4 atoms): 7 s on 8 vCPUs (AMD EPYC).", "HSE06-D3(BJ) single point of a molecule in our DFT code, with a search for lower electronic states (4 atoms): 12 s on 8 vCPUs (AMD EPYC).", "rev-vdW-DF2 single point in our DFT code, with a search for lower electronic states (144 atoms): 54 s on 16 vCPUs (AMD EPYC).", "RPBE single point in our DFT code, with a search for lower electronic states (144 atoms): 43 s on 16 vCPUs (AMD EPYC).", "HSE06-D3(BJ) single point in our DFT code, with a search for lower electronic states (144 atoms): 22 s on one H200.", "rev-vdW-DF2 single points on 3 structures in our DFT code, with a search for lower electronic states (148 atoms): 567 s on 16 vCPUs (AMD EPYC).", "RPBE single points on 3 structures in our DFT code, with a search for lower electronic states (148 atoms): 313 s on 16 vCPUs (AMD EPYC).", "HSE06-D3(BJ) single points on 3 structures in our DFT code, with a search for lower electronic states (148 atoms): 2,662 s on 16 vCPUs (Intel Xeon).", "r²SCAN+rVV10 force constants by finite differences in our DFT code, 4 runs (144 to 148 atoms): 349 to 4,591 s each on 16 vCPUs (AMD EPYC, Intel Xeon).", "r²SCAN+rVV10 force constants by finite differences in our DFT code (4 atoms): 38 s on 8 vCPUs (AMD EPYC)."]}